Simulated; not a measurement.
{"what": "The passage of one Ti atom through monolayer 1H-MoS₂ with Re in place of one Mo.", "series": ["Metals through monolayer 1H-MoS₂ with Re in place of one Mo (the metal changes)", "Ti through openings in monolayer 1H-MoS₂ (the opening changes)"], "method": "Plane-wave PAW DFT in our DFT code, with a smooth cutoff about 450 eV, Gaussian smearing of 0.01 eV, a dipole correction and a search for lower electronic states at each minimum and top. Structures, and every value that names no other method, are from r²SCAN+rVV10 on Γ alone, at its own lattice constant. The values of HSE06+rVV10, rev-vdW-DF2, RPBE are single points at those structures, and not their own minima or saddles. HSE06's rVV10 has our DFT code's own fitted damping. RPBE has no dispersion. Each value under energies includes the change that r²SCAN+rVV10 gave on a Γ-centred 3×3 k-mesh. The periodic cell is neutral, with one guest, and the sheet free-standing, with no substrate, metal film or field. Energies are static, with no zero-point or thermal terms, and with collinear spin and no spin–orbit coupling.", "search": "The learned potential PET-MAD-S 1.6 proposed the structures: it dropped the atom on up to ten spots of each face (or of one, where they're alike) and put it at 16 random places in the sheet, all within 2.4 Å of the defect's middle, and relaxed 14 ways through, of which 3 had their minima relaxed in DFT. The minima and tops given here were then relaxed in r²SCAN+rVV10, with every atom free and the cell fixed, the tops by a climbing elastic band. The atom was also dropped into the widest channel in r²SCAN+rVV10 itself. The path is the lowest over all those hops, which may be joined through copies by symmetry. Hops that looked far lower than the highest weren't climbed. No path was tried on which the atom stays behind in place of one of the sheet's, so a lower route may exist.", "lab_check": "The barriers are unchecked, as we found no measured one for a metal's passage through a known opening. Against related measurements, mostly on supported sheets or bulk crystals, r²SCAN+rVV10 missed two of our marks. Taking a top under the free atom's energy plus 0.3 eV as passable, it gave 4 of 5 reported outcomes (3 of them inferred with DFT's help), but not the only one that was blocked, Au at bilayer silica. For K on graphene it gave a binding 46% (0.46 eV) stronger, and a height just over 7% lower, than those on graphite, against marks of 25% and 7%. It met our marks on 6 bond lengths in graphene's holes (1.2% off on average; 4 are EXAFS fits of N-doped carbon powders) and on adatoms' sites and magnetism (5 of 6 right, but not Co's site).", "known_errors": "The search can miss a lower path or minimum. A second one, with other random starts and twice the effort, moved 5 of 58 random cases' barriers by over 0.1 eV: one down by 0.4 eV (53%), and four up by 8 to 14%. Another learned potential led DFT to a barrier over 0.1 eV lower in 2 of 27 (by 4 to 5%), and to such a deeper minimum in 1 of 28 (by 7% of its binding). Cells about twice as large moved 10 barriers by 0.05 eV on average (1.5% of their mean, but 45% of the smallest), and their binding energies by up to 7%, though the cases that depend most on the k-mesh weren't among them. In 4 cases VASP, on the same structures, differed by up to 0.02 eV in the barrier (at most 8%) and up to 0.13 eV in the binding energy (29% of that one).", "definitions": "A minimum counts if the guest has pulled none of the sheet's atoms from its place and lies within 3.2 Å of the defect's axis, or else only where no other was found. A landing is the lowest such one that an atom dropped from that side relaxed into, which can lie within the sheet, or at which the proposed paths stopped at over 2.1 Å from the middle on that side, if the way from there has the same top. A barrier is the path's top over that landing, so it leaves out the energy to get away again afterwards. The binding energy is the free atom's and the empty sheet's, less that of the deepest minimum that counts, which needn't lie on the path. A height is over the sheet's middle plane, as that lies about the atom. The solid metal is hcp Ti.", "empty_sheet": {"cell": "Mo26S54Re1", "unstrained_lattice_constant_A": 3.172, "faces_are_alike": true, "widest_straight_channel_radius_to_the_nuclei_A": 1.83, "cell_moment_muB": {"r²SCAN+rVV10": 1.0, "HSE06+rVV10": 1.0, "rev-vdW-DF2": 1.0, "RPBE": 1.0}, "about_the_moments": "On the finer k-mesh r²SCAN+rVV10 gives the cell 0.78 μB, so these moments, and the splitting of any levels, come partly from the coarser one.", "highest_filled_and_lowest_empty_level_from_the_upper_vacuum_eV": {"r²SCAN+rVV10": [-4.59, -4.41], "HSE06+rVV10": [-4.72, -4.29]}, "about": "This is the lowest form that was found from starts near the plain cut. One whose atoms have hopped to other sites could be lower.", "largest_move_as_the_opening_relaxed_A": 0.03}, "free_atom_moment_muB": {"r²SCAN+rVV10": 4.0, "HSE06+rVV10": 2.0, "rev-vdW-DF2": 3.47, "RPBE": 3.67}, "energies": {"barrier_from_above_eV": {"r²SCAN+rVV10": 1.57, "HSE06+rVV10": 1.25, "rev-vdW-DF2": 1.58, "RPBE": 1.75}, "binding_energy_eV": {"r²SCAN+rVV10": 3.0, "HSE06+rVV10": 2.74, "rev-vdW-DF2": 3.47, "RPBE": 2.76}, "top_over_the_free_atom_eV": {"r²SCAN+rVV10": -1.43, "HSE06+rVV10": -1.49, "rev-vdW-DF2": -1.89, "RPBE": -1.01}, "deepest_minimum_over_the_solid_metal_eV": {"r²SCAN+rVV10": 1.88}, "top_over_the_solid_metal_eV": {"r²SCAN+rVV10": 3.45}, "deepest_minimum_over_an_adatom_on_the_perfect_sheet_eV": {"r²SCAN+rVV10": -0.55, "HSE06+rVV10": -0.52, "rev-vdW-DF2": -0.75, "RPBE": -0.68}, "top_over_an_adatom_on_the_perfect_sheet_eV": {"r²SCAN+rVV10": 1.02, "HSE06+rVV10": 0.73, "rev-vdW-DF2": 0.83, "RPBE": 1.07}}, "agreement": {"barrier_from_above": "The 4 functionals span 0.50 eV (32% of r²SCAN+rVV10's value), and agree on the sign.", "binding_energy": "The 4 functionals span 0.73 eV (24% of r²SCAN+rVV10's value), and agree on the sign.", "top_over_the_free_atom": "The 4 functionals span 0.88 eV (62% of r²SCAN+rVV10's value), and agree on the sign."}, "rates": {"about": "log₁₀ of the passages a second of an atom at the upper landing, by Arrhenius's law with an assumed, and not calculated, attempt frequency of 10¹³ per second. It leaves out getting away on the far side, and the atom's leaving by easier ways.", "at_100_C": {"r²SCAN+rVV10": -8.2, "HSE06+rVV10": -3.9, "rev-vdW-DF2": -8.3, "RPBE": -10.6, "spread_in_decades": 6.8}, "at_400_C": {"r²SCAN+rVV10": 1.2, "HSE06+rVV10": 3.6, "rev-vdW-DF2": 1.2, "RPBE": -0.1, "spread_in_decades": 3.7}}, "landing_from_above": {"height_A": 2.32, "nearest_neighbours_A": {"S": [2.2, 2.28, 2.28], "Re": [2.56]}, "guest_hirshfeld_moment_muB": 0.6, "guest_bader_charge_e": 1.45, "sheet_bonds_opened": ["Re–S from 2.38 to 3.50 Å"], "largest_move_of_a_sheet_atom_A": 0.8, "cell_moment_muB": {"r²SCAN+rVV10": 1.0, "HSE06+rVV10": 1.0, "rev-vdW-DF2": 1.0, "RPBE": 1.0}, "highest_filled_and_lowest_empty_level_from_the_upper_vacuum_eV": {"r²SCAN+rVV10": [-4.74, -4.16], "HSE06+rVV10": [-4.94, -4.01]}}, "top_of_the_path": {"height_A": 0.8, "nearest_neighbours_A": {"S": [2.23, 2.33, 2.45, 2.45], "Re": [2.37], "Mo": [2.87, 2.87]}, "guest_hirshfeld_moment_muB": 0.12, "guest_bader_charge_e": 1.54, "sheet_bonds_opened": ["Mo–Re from 3.18 to 4.66 Å", "Re–S from 2.38 to 4.59 Å", "Re–S from 2.38 to 3.36 Å", "Mo–Re from 3.18 to 4.66 Å"], "sheet_bonds_made": ["Re–S from 3.99 to 2.51 Å", "Re–S from 3.99 to 2.69 Å"], "largest_move_of_a_sheet_atom_A": 1.45, "cell_moment_muB": {"r²SCAN+rVV10": 1.0, "HSE06+rVV10": 1.0, "rev-vdW-DF2": 1.0, "RPBE": 1.0}, "highest_filled_and_lowest_empty_level_from_the_upper_vacuum_eV": {"r²SCAN+rVV10": [-5.22, -4.87], "HSE06+rVV10": [-5.47, -4.73]}, "energy_of_bending_the_sheet_alone_eV": 6.78}, "lower_minimum_with_an_atom_of_the_sheet_out_of_its_place": {"under_the_deepest_that_counts_eV": 1.24, "height_A": -2.12, "from_the_axis_A": 1.6, "nearest_neighbours_A": {"S": [2.1, 2.54, 2.54], "Mo": [2.72, 3.24], "Re": [2.73]}, "sheet_bonds_opened": ["Mo–S from 2.41 to 4.00 Å", "Re–S from 2.38 to 4.43 Å", "Mo–S from 2.41 to 4.46 Å"]}, "path": {"about": "From above to below, in r²SCAN+rVV10, without the finer mesh. Energies count from the landing from above, and the images' include the smearing's entropy.", "steps": [{"minimum_eV": 0.0, "height_A": 2.32, "nearest_neighbours_A": {"S": [2.2, 2.28, 2.28], "Re": [2.56]}}, {"hop": "climbed", "top_eV": 1.56, "images_height_A": [2.32, 1.98, 1.43, 1.14, 0.8, 0.31, -0.0], "images_eV": [0.0, 0.36, 0.78, 1.11, 1.56, 1.29, 1.01], "images_cell_moment_muB": [1.0, 1.0, 1.0, 1.0, 1.0, 1.0, 1.0]}, {"minimum_eV": 1.01, "height_A": -0.0, "nearest_neighbours_A": {"S": [2.27, 2.27, 2.64, 2.64, 2.74, 2.74], "Re": [2.37], "Mo": [2.8, 2.83, 3.23, 3.29]}}, {"hop": "a copy of another by symmetry", "top_eV": 1.56, "images_height_A": [0.0, -0.31, -0.8, -1.14, -1.43, -1.98, -2.32], "images_eV": [1.01, 1.29, 1.56, 1.11, 0.78, 0.36, 0.0], "images_cell_moment_muB": [1.0, 1.0, 1.0, 1.0, 1.0, 1.0, 1.0]}, {"minimum_eV": 0.0, "height_A": -2.32, "nearest_neighbours_A": {"S": [2.2, 2.28, 2.28], "Re": [2.56]}}], "crosses_this_far_from_the_axis_A": 0.6, "higher_paths_tops_eV": [1.68, 2.18]}, "structures": {"about": "Cartesian positions in Å, from r²SCAN+rVV10, of the guest and of 24 of the sheet's atoms about its way.", "cell": [[14.276, 8.242, 0.0], [-14.276, 8.242, 0.0], [0.0, 0.0, 17.0]], "empty": ["Mo 3.18 0.01 0.00", "S -3.18 1.84 1.56", "S -3.18 1.84 -1.56", "Re 0.00 0.00 0.00", "S 1.57 -0.91 1.54", "S 1.57 -0.91 -1.54", "Mo -1.60 2.75 0.00", "S 0.00 1.81 1.54", "S 0.00 1.81 -1.54", "S -1.59 4.58 1.56", "S -1.59 4.58 -1.56", "Mo 1.60 2.75 0.00", "S 3.18 1.84 1.56", "S 3.18 1.84 -1.56", "S 1.59 4.58 1.56", "S 1.59 4.58 -1.56", "Mo -1.58 -2.76 0.00", "S 0.00 -3.67 1.56", "S 0.00 -3.67 -1.56", "Mo 1.58 -2.76 0.00", "S -4.76 -0.91 1.56", "Mo -3.18 0.01 0.00", "S -1.57 -0.91 1.54", "S -1.57 -0.91 -1.54"], "landing_from_above": ["Ti 0.00 0.23 2.44", "Mo 3.23 0.01 0.04", "S -3.23 1.84 1.63", "S -3.13 1.85 -1.47", "Re 0.00 -0.38 -0.05", "S 1.73 -1.02 1.64", "S 1.68 -0.92 -1.57", "Mo -1.61 2.78 0.16", "S 0.00 2.40 2.08", "S 0.00 1.68 -1.24", "S -1.63 4.69 1.60", "S -1.57 4.52 -1.49", "Mo 1.61 2.78 0.16", "S 3.23 1.84 1.63", "S 3.13 1.85 -1.47", "S 1.63 4.69 1.60", "S 1.57 4.52 -1.49", "Mo -1.65 -2.77 -0.05", "S 0.00 -3.68 1.49", "S 0.00 -3.65 -1.60", "Mo 1.65 -2.77 -0.05", "S -4.82 -0.95 1.56", "Mo -3.23 0.01 0.04", "S -1.74 -1.02 1.64", "S -1.68 -0.92 -1.57"], "top_of_the_path": ["Ti 0.00 0.64 0.98", "Mo 3.24 0.02 0.02", "S -3.25 1.83 1.66", "S -3.08 1.91 -1.42", "Re 0.00 -1.44 -0.15", "S 1.72 -1.00 1.57", "S 1.75 -0.99 -1.65", "Mo -1.62 2.90 0.27", "S 0.00 2.48 2.24", "S 0.00 1.80 -1.05", "S -1.64 4.80 1.69", "S -1.56 4.59 -1.43", "Mo 1.62 2.90 0.27", "S 3.25 1.83 1.66", "S 3.08 1.91 -1.42", "S 1.64 4.81 1.69", "S 1.56 4.59 -1.43", "Mo -1.95 -2.91 -0.16", "S 0.00 -3.49 1.31", "S 0.00 -3.66 -1.67", "Mo 1.95 -2.91 -0.16", "S -4.82 -0.95 1.53", "Mo -3.24 0.02 0.02", "S -1.72 -1.00 1.57", "S -1.75 -0.99 -1.65"]}, "run_times": ["relaxation with r²SCAN+rVV10 in our DFT code (3 atoms): 6 s on 8 vCPUs (AMD EPYC).", "starting structures, relaxed by the learned potential PET-MAD-S 1.6 (81 atoms): 41 s on 4 vCPUs (AMD EPYC).", "r²SCAN+rVV10 relaxations in our DFT code, with searches for lower electronic states, 17 runs (81 to 82 atoms): 72 to 1,366 s each on 16 vCPUs (AMD EPYC, Intel Xeon).", "a search for resting places and paths, by the learned potential PET-MAD-S 1.6 (82 atoms): 1,720 s on 8 vCPUs (AMD EPYC).", "r²SCAN+rVV10 climbing elastic band in our DFT code, with a search for lower electronic states at its top, 6 runs (82 atoms): 815 to 2,429 s each on 16 vCPUs (AMD EPYC).", "single points in our DFT code, with searches for lower electronic states, by r²SCAN+rVV10, rev-vdW-DF2, RPBE, 4 runs (1 to 82 atoms): 338 to 459 s each on 16 vCPUs (AMD EPYC).", "HSE06+rVV10 single point in our DFT code, started from r²SCAN+rVV10's, with searches for lower electronic states, 3 runs (81 to 82 atoms): 26 to 29 s each on one H200.", "single points in our DFT code, with searches for lower electronic states, by r²SCAN+rVV10 (81 atoms): 261 s on 16 vCPUs (AMD EPYC).", "HSE06+rVV10 single point in our DFT code, started from r²SCAN+rVV10's, with searches for lower electronic states (1 atoms): 15 s on one H100.", "r²SCAN+rVV10 single points of the free atom in our DFT code, from 2 starts of its spin, with searches for lower electronic states (1 atoms): 104 s on 8 vCPUs (AMD EPYC).", "rev-vdW-DF2 single points of the free atom in our DFT code, from 2 starts of its spin, with searches for lower electronic states (1 atoms): 72 s on 8 vCPUs (AMD EPYC).", "RPBE single points of the free atom in our DFT code, from 2 starts of its spin, with searches for lower electronic states (1 atoms): 42 s on 8 vCPUs (AMD EPYC).", "HSE06+rVV10 single points of the free atom in our DFT code, from 2 starts of its spin, with searches for lower electronic states (1 atoms): 213 s on 8 vCPUs (AMD EPYC).", "r²SCAN+rVV10 relaxation of the solid metal in our DFT code (2 atoms): 10 s on 8 vCPUs (AMD EPYC)."]}